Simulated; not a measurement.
{"formula": "Mo(S2O5)(SO4)", "space_group": "Cc", "property": "altermagnetism and spin splitting", "method": {"name": "r²SCAN+U (U = 2.7 eV on Mo)", "program": "dft", "known_error": "Its classing of a given order agreed with a second analysis for all 137 antiferromagnets in our tests, and r²SCAN overstated the largest splitting by 40% in the one metal that we set against photoemission (Yang et al., arXiv:2405.12575)."}, "notes": ["These values belong to the calculated collinear order, which may well not be the real one, and another order would have others.", "The remaining notes are on the crystal's structure and ground state.", "The gap in r²SCAN+U may be too narrow, but a U on Mo or W can also open a gap in a crystal that is really a metal.", "r²SCAN+U can choose the wrong magnetic order, or give one to a crystal that really has none."], "values": {"is_altermagnet": true, "largest_spin_moment_within_a_sphere_μB": 1.11, "wave_type": "d", "mean_splitting_in_the_top_1_eV_of_filled_states_eV": 0.034, "mean_splitting_in_the_bottom_1_eV_of_empty_states_eV": 0.016, "largest_splitting_in_those_filled_states_eV": 0.255, "is_clearly_below_other_sorts_of_order": false, "best_other_order_less_best_altermagnet_meV_per_magnetic_atom": 0.0}, "structure": {"cell": {"a": 13.615, "b": 7.987, "c": 9.104, "beta": 128.38}, "sites": [["Mo", "4a", 0, 0.2499, 0], ["S", "4a", 0.0911, 0.0418, 0.7987], ["S", "4a", 0.251, 0.4873, 0.2447], ["S", "4a", 0.3604, 0.0115, 0.6257], ["O", "4a", 0.073, 0.0483, 0.947], ["O", "4a", 0.0791, 0.147, 0.2545], ["O", "4a", 0.1561, 0.3621, 0.0876], ["O", "4a", 0.192, 0.4173, 0.8024], ["O", "4a", 0.2385, 0.0732, 0.912], ["O", "4a", 0.3149, 0.4282, 0.6879], ["O", "4a", 0.3405, 0.3583, 0.4021], ["O", "4a", 0.4102, 0.1504, 0.2345], ["O", "4a", 0.4437, 0.0463, 0.5745]], "relaxed_in": "r²SCAN+U (U = 2.7 eV on Mo)", "starting_structure": "a calculated one from the Alexandria database"}, "ground_state": {"method": "r²SCAN+U", "program": "dft", "energy_above_hull_meV_per_atom": 66, "magnetic_order": "antiferromagnetic"}, "notes_on_the_results": {"notes": ["In the calculated order, spins are opposed in all of the Mo–Mo pairs at 5.35 Å and in all at 6.06 Å. The real crystal's pattern can be another.", "It is an altermagnet, of d-wave type. No translation or inversion takes one spin's atoms to the other's, but a glide reflection does. So the two spins' bands are split, with a sign that changes across two surfaces through Γ. Of the orders that were searched, the best that isn't an altermagnet lies within 0.5 meV per Mo of it, which is too close to rank. That compares the best order of each sort on the structure and k-points of the search's rougher runs, and so leaves out what each gains by relaxing. An order that alternates from cell to cell is no altermagnet. For each of the 5 distinct ways to double the cell, the one that is most like this order was also run, with no atom moved from this order's own relaxed structure. The lowest of those, which alternates across the (1 1 −1) planes, lies within 0.5 meV per Mo of it, which is too close to rank. The energy that is given for the best other order counts the lowest of the doubled cells too.", "The splittings leave out spin–orbit coupling, and are between each band and the same band of the other spin at its k-point. A mean splitting is over a mesh of 251 k-points that is skewed to keep off the planes where symmetry allows no splitting. The largest splitting found in the top 1 eV of the filled states is 0.25 eV, between −0.41 and −0.15 eV from the valence top, at the zone-boundary point k = (0.5, 0.5, 0). Bands are paired in order of energy, which understates a splitting where they cross. Here k is in the reciprocal axes of the conventional cell."]}, "run_times": {"this_property": ["r²SCAN+U single point with band energies (26 atoms, 100 k-points, bands at 125 k-points, spin-polarised): 81 s on 16 vCPUs (AMD EPYC).", "r²SCAN+U single point, 6 runs (spin-polarised): from 28 s (26 atoms, 4×4×4 k-mesh) to 52 s (52 atoms, 32 k-points) on 16 vCPUs (AMD EPYC), summing to 4.4 min.", "Together these used 93 vCPU-minutes."]}}